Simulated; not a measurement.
{"formula": "FeSn3Te", "space_group": "Pm-3m", "property": "electric field gradients and quadrupole couplings", "method": {"name": "r²SCAN+rVV10", "program": "dft", "known_error": "In our tests on 74 crystals, 83 quadrupole couplings of various elements lay typically 10% from the measured ones, and within 25% four times in five, though small ones can be far off."}, "notes": ["The gradients are for atoms at rest. Vzz is the tensor's principal value of largest size.", "Spin–orbit coupling is left out, which can move the gradients at and beside Sn and Te. In our tests it moved some heavy elements' by next to nothing, and Bi's in Bi₂Se₃ by over half.", "The remaining notes are on the crystal's structure and ground state.", "r²SCAN puts the magnetic metals Cr, Fe and Co too low in energy beside many of their compounds, so this crystal's energy above the hull may be too high."], "caution": "The crystal's structure or ground state is in some doubt; see the notes after the results.", "structure": {"cell": {"a": 4.952}, "sites": [["Fe", "1a", 0, 0, 0], ["Sn", "3d", 0.5, 0, 0], ["Te", "1b", 0.5, 0.5, 0.5]], "relaxed_in": "r²SCAN+rVV10", "starting_structure": "a calculated one from the Alexandria database"}, "values": {"sites": {"Fe": {"Vzz_1e21_V_per_m2": 0.0}, "Sn": {"Vzz_1e21_V_per_m2": -57.0, "asymmetry": 0.0, "Vzz_axis": "along ⟨100⟩ (towards a neighbouring Fe)"}, "Te": {"Vzz_1e21_V_per_m2": 0.0}}}, "ground_state": {"method": "r²SCAN+rVV10", "program": "dft", "energy_above_hull_meV_per_atom": 182, "magnetic_order": "none"}, "notes_on_the_results": {"notes": ["Among the atoms of Sn, Vzz lies along 3 different directions.", "By Löwdin's projections, Sn's p orbital along the axis of Vzz holds 1.08 electrons, and the two across it 0.59 each on average. These counts move charge from anions to cations, so they compare only between sites with like neighbours, and to about 0.03 electron. In our tests such counts followed large changes of a gradient, but not always those of about 10%.", "The remaining notes are on the crystal's structure and ground state.", "In r²SCAN+rVV10, a gap as narrow as this crystal's is often half the real one, or less."]}, "run_times": {"this_property": ["r²SCAN+rVV10 single point with electric field gradients (5 atoms, 686 k-points): 10 s on 4 vCPUs (AMD EPYC).", "r²SCAN+rVV10 single point (5 atoms, 686 k-points): 13 s on 4 vCPUs (AMD EPYC).", "Together these used 92 vCPU-seconds."]}}